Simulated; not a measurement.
{"formula": "AgMgF6", "space_group": "P-1", "property": "electronic permittivity and Born charges", "method": {"name": "HSE06 perturbation theory, with the ions held, on the structure from r²SCAN, in its magnetic order", "program": "dft", "known_error": "In our tests of HSE06 on 15 magnetic insulators, beside four in which it gave no value or didn't finish, the electronic permittivity was typically 6% from the measured one, and no crystal's mean error was much over 10%, except in two compounds of Eu, whose values were 20 and 51% too high, but no tested crystal had a moment on a 4d or 5d metal."}, "notes": ["The indices and the reflectance, at normal incidence, hold well below the gap and above the vibrations, and the polarisability is by Clausius and Mossotti's relation. A single permittivity is a mean over directions, and the single index and the reflectance follow from the mean electronic permittivity. The principal indices are listed lowest first, and the birefringence is their spread.", "Tensors have x along a and y in the plane of a and b, and a Born tensor is that of the atom at its site's listed position, with a row for each direction of the field. An element's sites are numbered in the structure's order.", "The structure's stability wasn't tested in HSE06.", "The remaining notes are on the crystal's structure and ground state.", "r²SCAN can choose the wrong magnetic order, or give one to a crystal that really has none."], "caution": "Some of these results are doubtful; see the notes after them.", "structure": {"cell": {"a": 4.933, "b": 4.966, "c": 5.364, "alpha": 64.53, "beta": 62.91, "gamma": 61.71}, "sites": [["Ag", "1a", 0, 0, 0], ["Mg", "1h", 0.5, 0.5, 0.5], ["F", "2i", 0.0934, 0.7613, 0.7493], ["F", "2i", 0.2545, 0.5936, 0.2582], ["F", "2i", 0.3886, 0.1028, 0.7552]], "relaxed_in": "r²SCAN", "starting_structure": "a calculated one from the Alexandria database"}, "values": {"electronic_permittivity": 3.31, "refractive_index": 1.82, "principal_refractive_indices": [1.724, 1.748, 1.972], "birefringence": 0.247, "reflectance_below_the_gap": 0.084, "electronic_polarisability_Å3_per_formula_unit": 10.3, "electronic_permittivity_tensor": [[3.2, -0.24, 0.31], [-0.24, 3.3, -0.3], [0.31, -0.3, 3.41]], "born_charges_e": [{"site": "Ag", "mean": 2.8, "tensor": [[2.91, 0, -0.09], [0.06, 2.76, 0.15], [0.01, 0.09, 2.73]]}, {"site": "Mg", "mean": 2.83, "tensor": [[2.74, 0.88, 0.16], [-1.22, 2.49, -0.32], [0.28, 0.06, 3.26]]}, {"site": "F1", "mean": -0.85, "tensor": [[-0.47, -0.26, -0.17], [0.03, -1.18, -0.64], [-0.04, -0.65, -0.89]]}, {"site": "F2", "mean": -1.1, "tensor": [[-1.21, 0.16, -0.55], [0.65, -0.9, 0.51], [-0.66, 0.25, -1.18]]}, {"site": "F3", "mean": -0.87, "tensor": [[-1.13, -0.34, 0.68], [-0.1, -0.55, 0.21], [0.55, 0.33, -0.93]]}]}, "ground_state": {"method": "r²SCAN", "program": "dft", "energy_above_hull_meV_per_atom": 32, "magnetic_order": "antiferromagnetic", "kind_of_order_is_decided_in_this_method": false}, "notes_on_the_results": {"notes": ["Where the gap without exact exchange is narrow or closed, as it is here, HSE06's electronic permittivity can be far off.", "The remaining notes are on the crystal's structure and ground state.", "The magnetic order is undecided, since the lowest states are too close to rank with confidence.", "The gap depends on the order: in r²SCAN and on the same k-points, another state, with a net moment of 1.0 μB per formula unit, has a gap that is 0.05 eV narrower.", "Without a U, the gap in r²SCAN of a compound with moments on an open d shell can be several times too narrow."]}, "run_times": {"this_property": ["HSE06 single point (16 atoms, 48 k-points, spin-polarised): 61 s on 16 vCPUs (Intel Xeon).", "HSE06 DFPT permittivity and Born charges with their ground state (16 atoms, 48 k-points, further k-points of its own for the field's response, spin-polarised): 22 min on 32 vCPUs (Intel Xeon).", "Together these used 12 vCPU-hours."]}}